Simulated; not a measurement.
{"formula": "NbNiIn", "space_group": "F-43m", "property": "infrared spectrum", "method": {"name": "r²SCAN, from the harmonic vibrations at Γ and the Born charges", "program": "dft", "known_error": "In our tests of r²SCAN on 200 measured infrared and Raman lines of 41 crystals, half of the frequencies were within 1.6% and nine in ten within 7%, soft ones worst, but no intensity was compared with a measurement."}, "notes": ["By symmetry, the optical modes are 2T2, seen in both Raman and infrared spectra.", "The lines are at their harmonic, transverse frequencies. Stability away from Γ wasn't calculated. Intensities are areas, averaged over directions and for a mole of the formula as it's written. A relative one has the largest as 100. Only the main shares of the kinetic energy are given.", "The remaining notes are on the crystal's structure and ground state.", "In an intermetallic compound, boride, carbide or silicide of a transition metal, the gap in r²SCAN can be too wide as well as too narrow."], "caution": "Some of these results are doubtful; see the notes after them.", "structure": {"cell": {"a": 5.959}, "sites": [["Nb", "4a", 0, 0, 0], ["Ni", "4c", 0.25, 0.25, 0.25], ["In", "4b", 0.5, 0.5, 0.5]], "relaxed_in": "r²SCAN", "starting_structure": "a calculated one from the Alexandria database"}, "values": {"infrared_active_lines": 2, "strongest_line_cm-1": null}, "ground_state": {"method": "r²SCAN", "program": "dft", "energy_above_hull_meV_per_atom": 52, "magnetic_order": "none"}, "notes_on_the_results": {"notes": ["In r²SCAN the least direct gap is only 0.26 eV, under our limit of 0.3 eV, below which the response to a field may not be converged. So the spectrum's numbers are only as calculated, and none but the number of lines counts as a value.", "The Born charges, as means over directions and each element's atoms, are 3.94 for Nb, −4.60 for Ni and 0.66 for In. A flat surface's strongest phonon polariton, at which the permittivity is −1, lies at 271 cm⁻¹.", "The highest longitudinal wave lies at 272 cm⁻¹."]}, "run_times": {"this_property": ["r²SCAN DFPT Γ-point phonons, permittivity and Born charges with their ground state (3 atoms, 9×9×9 k-mesh, 14×14×14 k-mesh for the density and further k-points of its own for the field's response): 57 s on 4 vCPUs (Intel Xeon)."]}}